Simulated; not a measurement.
{"formula": "K4CdAs2", "space_group": "R-3m", "property": "refractive index and optical absorption", "method": {"name": "r²SCAN+rVV10 by independent particles, moved to HSE06's gap, without excitons, local fields, phonons or spin–orbit coupling", "program": "dft", "known_error": "In our tests on 54 crystals with direct gaps over 1.2 eV, it missed the refractive index measured below the gap by 3% on average, while Abbe numbers were about a quarter too high, and absorption near the edge was often only half the measured."}, "notes": ["The onsets share the error of HSE06's gap. In our tests on 150 semiconductors to which it gave 1 to 4 eV, HSE06 missed the measured gap by 0.3 eV on average, and was up to about 1 eV too narrow in ionic ones."], "caution": "Some of these results are doubtful; see the notes after them.", "structure": {"cell": {"a": 5.74, "c": 27.667}, "sites": [["K", "6c", 0, 0, 0.208], ["K", "6c", 0, 0, 0.391], ["Cd", "3a", 0, 0, 0], ["As", "6c", 0, 0, 0.0895]], "relaxed_in": "r²SCAN+rVV10", "starting_structure": "a measured one from the Crystallography Open Database"}, "values": {"refractive_index_at_long_wavelengths": 2.33, "electronic_permittivity": 5.44, "refractive_index_at_589_nm": 2.91, "refractive_index_at_589_nm_by_polarisation": {"across c": 2.48, "along c": 3.64}, "birefringence_at_long_wavelengths": 0.613, "birefringence_at_589_nm": 1.164, "abbe_number": null, "onset_of_direct_absorption_at_1_per_μm_eV": 1.92, "onset_above_band_gap_eV": 0.63, "onset_of_direct_absorption_at_10_per_μm_eV": 2.5, "direct_absorption_at_589_nm_per_μm": 3.2, "efficiency_of_an_ideal_solar_cell_0.5_μm_thick_by_direct_absorption_percent": 17.0}, "ground_state": {"method": "r²SCAN+rVV10", "program": "dft", "energy_above_hull_meV_per_atom": 0, "magnetic_order": "none"}, "notes_on_the_results": {"notes": ["Every transition is moved up by 0.33 eV, which makes the least direct gap 1.38 eV, as in HSE06. The band gap in HSE06 is 1.28 eV, and without phonons nothing is absorbed between the two.", "The transition across r²SCAN+rVV10's least direct gap, at Γ, is forbidden or nearly so: its Kane energy 2|p|²/m is under 0.01 eV. The first transition at that point whose mean Kane energy is 1 eV or more lies 0.54 eV higher.", "Direct absorption that is under 1 per μm, but can still matter in a thick piece, begins at the least direct gap of 1.38 eV.", "Some polarisation reaches 1 per μm at 1.90 eV, and at 2.20 eV all of them do, a spread of 0.30 eV. By axis, it is first reached at 1.90 eV across c and 2.20 eV along c.", "Up to 8 eV, the mean ε₂, smoothed, has peaks of 9.3 at 2.8 eV and 5.7 at 5.1 eV.", "Light of 589 nm lies above the direct gap, so the index there is the real part of a complex one, which we haven't tested and which can change fast with the wavelength. The mean index rises by 1.1483 from 656 to 486 nm, for an Abbe number of 1.7, which doesn't count, since the crystal absorbs at or near those wavelengths.", "Sunlight (AM1.5G) offers 36.2 mA/cm² above the band gap of 1.28 eV, of which a film 500 nm thick on a mirror, with no reflection at its front, absorbs 19.1 by direct transitions. With only the radiative loss of a perfect absorber with that gap, a film's efficiency would be 17.0%.", "The remaining notes are on the crystal's structure and ground state.", "At its size, the gap in r²SCAN+rVV10 is typically 20 to 40% too narrow, by our tests, and can be under half the real one."]}, "run_times": {"this_property": ["HSE06 single point with band energies (7 atoms, 64 k-points, bands at 2 k-points): 19 s on 16 vCPUs (AMD EPYC).", "r²SCAN+rVV10 single point with independent-particle optics, 2 runs (7 atoms, 108 k-points): 17 s (1 k-point for the optics, 13 empty bands) and 4.3 min (45 empty bands) on 4 vCPUs (AMD EPYC).", "Together these used 23 vCPU-minutes."]}}